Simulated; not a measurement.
{"step": "Zn(C2H5)2* → Zn(C2H5)* + C2H5*", "covered_by": "Br*, 6 in the cell, or 5.3 a nm²", "face": "Mo(110)", "about": "Part of a network of reactions for the thermal atomic layer deposition of Mo on itself. The slab was cut from the crystal at rev-vdW-DF2's lattice (a = 3.149 Å), and is 6.7 Å thick, with its lowest 50% of atoms held. In rev-vdW-DF2's tests of this slab with Cl, CO and an adatom, a finer k-mesh than the energies' moved an energy of adsorption by up to 0.03 eV (1.5%), a wider cell (where the site was the same) by 0.02 eV (0.8%), and more held layers by 0.02 eV (0.9%), where the percentages are of those energies' mean size. ", "method": "Plane-wave PAW DFT in our DFT code. rev-vdW-DF2 made the structures and vibrations, from starts that learned potentials proposed, and r²SCAN+rVV10, optB88-vdW and RPBE are single points on those structures. optB88-vdW is close kin to rev-vdW-DF2, so their agreement shows little. RPBE has no dispersion, so it binds large fragments too weakly, to the slab and to each other. A star marks what is adsorbed. Energies are electronic, with no zero-point energy unless they say so. PET-MAD ran with D3 dispersion. The slab is Mo64, with its lowest 32 atoms held, in a cell of 1.12 nm² by 25 Å, with a dipole correction. Its k-mesh is 2×2 shifted for structures and 3×3 for energies, which are extrapolated from a Gaussian smearing of 0.2 eV. Each energy had a search for lower electronic states. rev-vdW-DF2's also tested for a magnet, and the other methods have spin only where it found one. In a bond or a structure the slab's atoms are marked (s) and the layer's (l), and z is from the slab's highest atom under the layer alone. Atoms count as bonded within 1.22 times the sum of their covalent radii plus 0.1 Å, and hollows of different stacking aren't told apart. Wavenumbers are with the slab held still, so by the reduced mass the stretch of a bond to one of its atoms is too low, by up to about half where that atom is much the lighter. The layer is held still too, so the stretch of a heavy atom's bond to one of its light atoms can be several times too low. The layer's copies are spectators, and whatever the equation names is added to them. Every structure has that same count, which stay whole on the slab but are arranged anew, and its energy is taken against the layer alone, as its own search arranged it, which needn't be the lowest way. What is added can squeeze the spectators into the rest of a small cell, which can cost more than on a wide face at this coverage. Only a metal atom that is added, bare or in a complex, may bond to spectators, and not if one of its ligands is their like. Any other bond to one counts as another species, and so as another step. Whether such a layer would form, or last at a process's temperature, isn't tested here. Each reactant and product is at its lowest found, in a cell of its own with the whole layer. But Zn(C2H5)2* was sought by landing the free molecule, so a lower form may lie behind a barrier. A path may pass through such a form, and the values still count from the given one.", "the_layer_alone_in_rev-vdW-DF2": {"copies_by_their_bonds": {"Br to 3 Mo": 6}}, "search": "The learned potential PET-MAD began 18 scans and 40 guesses with the bonds half made, tried tops in 64 further arrangements of the spectators, and refined the lowest. DFT tried 3 of its lowest paths, and a lower one may exist. Moves between sites, of the spectators too, are taken to be faster than the step.", "known_errors": ["Against 15 barriers of small molecules on Ru, Rh, Ir and NiAl, derived from measurements (three are those of functionals that match molecular beams, one of them RPBE), the mean absolute error was 0.41 eV (46% of the mean size) in rev-vdW-DF2, 0.50 (55%) in r²SCAN+rVV10, 0.35 (39%) in optB88-vdW and 0.16 (18%) in RPBE. On average rev-vdW-DF2 put the 7 from the gas 0.56 eV (77%) too low, the 5 splittings on the surface 0.29 eV (31%) too low and the 3 recombinations 0.28 eV (22%) too high. In rev-vdW-DF2, 29 differences between them of over 0.2 eV (0.87 on average) were 58% off, and 86% had the right sign. So rev-vdW-DF2 missed our pass mark (0.2 eV and 25%, with differences under 50% off and 85% right in sign). RPBE met it. Trends between faces are barely tested. No measured case had a halogen, a precursor or a large ligand, or was on Mo or a silicide.", "In all 26 whole reactions that were checked against tabulated enthalpies (of metal halides, carbonyls and RuO₄), all four methods put the way from the gaseous precursor to the film too far uphill, by a mean 1.6 to 1.9 eV a molecule (47% to 57% of the mean size). Their spread doesn't show this error, and how it's shared among the steps is unknown.", "That check is of clean faces. Among spectators only two values were checked, water's binding among O on Ru and CO's barrier to burning among O on Rh (with 0.44 of a layer, against the measured 0.5), and the mean absolute error was 0.18 eV (20% of the mean size) in rev-vdW-DF2, 0.33 (37%) in r²SCAN+rVV10, 0.18 (21%) in optB88-vdW and 0.27 (30%) in RPBE. These are too few for a pass.", "A lower arrangement may exist. A fragment that is no step's reactant has seldom had such a start.", "Of 161 random states and tops on covered faces, a search twice as long from another seed found one lower by over 0.1 eV for 29 (18%), by 1.12 eV at most, and only a higher one for 25. It found one for 1 of the 2 that had none.", "In 14 random cases with no spin in the narrower cells, VASP's r²SCAN+rVV10 gave the saddles' heights over their two ends within 0.008 eV of this program's on average (1.0% of their mean size), and 0.04 eV at worst."], "outcome": "The top is a saddle that was converged on DFT's forces, with a negative curvature along its mode. DFT relaxations from its two sides gave the structures before and after it. Those could stop at 0.05 eV/Å, so either may be a shelf and no true minimum.", "top_above_the_reactants_eV": {"covered": {"rev-vdW-DF2": 0.09, "r²SCAN+rVV10": 0.15, "optB88-vdW": 0.07, "RPBE": -0.03, "range": "0.18 eV, of values near zero (0.08 eV without RPBE)"}, "clean": {"rev-vdW-DF2": 0.04, "r²SCAN+rVV10": 0.09, "optB88-vdW": 0.01, "RPBE": -0.08}}, "top_above_the_free_molecule_eV": {"covered": {"rev-vdW-DF2": -1.07, "r²SCAN+rVV10": -1.32, "optB88-vdW": -1.13, "RPBE": 0.54, "range": "1.86 eV, 183% of their mean size (0.25 eV without RPBE)", "signs": "differ, but only by RPBE's"}, "clean": {"rev-vdW-DF2": -1.65, "r²SCAN+rVV10": -1.93, "optB88-vdW": -1.7, "RPBE": -0.53}}, "rise_of_the_top_from_the_clean_face_eV": {"rev-vdW-DF2": 0.58, "r²SCAN+rVV10": 0.6, "optB88-vdW": 0.56, "RPBE": 1.07, "range": "0.51 eV, 73% of their mean size (0.04 eV without RPBE)", "signs": "agree"}, "entrance": "PET-MAD pressed the molecule through the layer onto the slab and lifted it off in several ways, and DFT relaxed only the highest point of the lowest one or two, with the height of its centre held and springs that keep its bonds from stretching far, which can raise it. A point whose layer then moved by over 0.8 Å is passed over, so the easiest way in may be lower. It lay 4.0 Å from the slab, and at -0.19 eV against the free molecule in rev-vdW-DF2. So no clear barrier over the gas was seen, but the potential may hide one further in.", "rates": {"about": "By transition-state theory, at kT/h over the highest in free energy of the top and the two sides, with no tunnelling, diffusion or count of equivalent paths. Where two fragments meet, a constant is per site, and is to be multiplied by both coverages. The adsorbate's atoms vibrate harmonically on a rigid slab, with imaginary modes and those under 50 cm⁻¹ raised to that, which understates the entropy of what is loosely bound. They leave out the layer's own vibrations and the entropy of its arrangements. The products apart have no energy here, so no rise to them is counted.", "°C": [200, 300, 400], "forward": {"rev-vdW-DF2_zero_point_change_to_the_top_eV": -0.02, "rev-vdW-DF2_prefactor_over_the_top_at_300_°C_per_s": "5.9e+12", "log10_rate_constant_per_s": {"rev-vdW-DF2": [12.0, 12.1, 12.3], "r²SCAN+rVV10": [11.3, 11.6, 11.8], "optB88-vdW": [12.2, 12.3, 12.4], "RPBE": [13.0, 13.1, 13.1], "range": [1.7, 1.5, 1.3], "range_without_RPBE": [0.9, 0.7, 0.6]}}, "from_the_gas": {"about": "Of an ideal gas that is trapped at every collision, and then either leaves or takes this step, on 15 sites a nm². It assumes a free way to where the path begins, which may be a ready hole in the layer, so the real chance may be orders of magnitude lower.", "collisions_per_site_and_s_at_10_Pa": [7300.0, 6600.0, 6100.0], "log10_chance_per_collision_if_the_way_in_is_free": {"rev-vdW-DF2": [0.0, 0.0, 0.0], "r²SCAN+rVV10": [0.0, 0.0, 0.0], "optB88-vdW": [0.0, 0.0, 0.0], "RPBE": [-11.2, -9.9, -9.0], "range": [11.2, 9.9, 9.0], "range_without_RPBE": [0.0, 0.0, 0.0]}}}, "in_rev-vdW-DF2": {"apart": {"Zn(C2H5)2*": "Zn to 4 Mo", "C2H5*": "C to 3 Mo; C to 1 Mo; H to 1 Mo"}, "along_the_path": {"before": {"eV_against_the_top_on_the_structures_mesh": -0.15, "parting_Zn1–C2_Å": 2.01, "bonded": "Zn to 4 Mo"}, "top": {"eV_against_the_top_on_the_structures_mesh": 0.0, "parting_Zn1–C2_Å": 2.42, "bonded": "Zn to 3 Mo; C to 1 Mo"}, "after": {"eV_against_the_top_on_the_structures_mesh": -0.56, "parting_Zn1–C2_Å": 4.59, "bonded": "Zn to 3 Mo; C to 2 Mo; H to 1 Mo"}}, "at_the_top": {"bonds_to_the_slab_Å": {"Zn1–Mo(s)": [2.66, 2.74, 2.88], "C2–Mo(s)": [2.36]}, "own_bonds_Å": {"Zn1–C2": 2.42, "C2–C5": 1.54, "Zn1–C9": 1.99, "C9–C12": 1.53}, "bader_charge_e": -0.33, "bader_charges_e": {"Zn1": 0.4, "C2": -0.39, "C5": 0.02, "C9": -0.26, "C12": 0.04}, "work_function_eV": {"the_layer_alone": 4.43, "with_it": 4.37}, "wavenumbers_cm-1": "91i 53 63 65 91 102 128 141 174 207 215 236 243 304 417 484 616 842 897 919 930 965 984 1118 1127 1180 1207 1353 1359 1366 1404 1431 1433 1445 1450 2839 2848 2908 2913 2930 2964 2969 2969 2993 2999", "to_the_nearest_spectators_Å": ["H4–Br(l) 2.71", "H4–Br(l) 2.92", "H6–Br(l) 3.19"], "structure_Å": "Zn1 0.00 0.00 2.12; C2 0.53 2.36 2.35; H3 1.31 1.81 2.92; H4 1.05 3.32 2.17; C5 -0.67 2.66 3.26; H6 -1.44 3.24 2.73; H7 -0.35 3.26 4.13; H8 -1.16 1.76 3.66; C9 -0.37 -0.86 3.87; H10 -1.42 -0.65 4.13; H11 -0.30 -1.95 3.69; C12 0.58 -0.42 4.99; H13 0.34 -0.93 5.95; H14 0.53 0.66 5.18; H15 1.62 -0.67 4.76; Mo(s) -1.00 -0.97 -0.15; Mo(s) 1.69 -0.86 -0.05; Mo(s) 0.65 1.71 0.08; Br(l) 3.76 3.50 2.06; Br(l) -0.02 6.03 2.08; Br(l) -3.89 5.17 2.06"}}, "notes": ["Where a top lies below the reactants or the products, the barrier is only the rise to the higher of those.", "In RPBE the reactant lies above the free molecule at this structure, so barriers and rates from that state mean little there."], "doubts": ["Some of these results are doubtful; see the notes after them."], "notes_on_the_results": {"doubts": ["In rev-vdW-DF2 1 of 5 starts of Zn(C2H5)2* on the clean face didn't stay as they were. The lowest of those became Zn(C2H5)* + C2H5*, 0.85 eV below the given state, which may be short-lived.", "On PET-MAD 19 of 112 starts of Zn(C2H5)2* on the clean face broke up, so it may split as it lands. Its state is only the lowest that stayed whole."]}, "run_times": ["a search for a fragment's layers with the learned potential PET-MAD (78 atoms): 1,186 s on 16 vCPUs (AMD EPYC).", "anneals by molecular dynamics, and relaxations with a learned potential, and not DFT (70 atoms): 137 s on one shared H100.", "relaxations with a learned potential, and not DFT (70 atoms): 1 s on one shared H100.", "rev-vdW-DF2 relaxation of a slab in our DFT code, 5 runs (70 atoms): 35 to 64 s each on 16 vCPUs (AMD EPYC).", "rev-vdW-DF2 single point on a slab in our DFT code, with a search for lower electronic states, 4 runs (70 to 85 atoms): 18 to 619 s each on 16 vCPUs (AMD EPYC, Intel Xeon).", "a search for a fragment's poses with the learned potential PET-MAD (79 atoms): 769 s on 16 vCPUs (AMD EPYC).", "a search for a step's saddles with the learned potential PET-MAD, 2 runs (79 to 85 atoms): 1,030 to 1,329 s each on 16 vCPUs (AMD EPYC).", "a search for a fragment's poses among spectators with the learned potential PET-MAD (85 atoms): 578 s on 16 vCPUs (AMD EPYC).", "rev-vdW-DF2 search for a saddle and its ends in our DFT code, with the learned potential PET-MAD choosing the steps (85 atoms): 1,673 s on 16 vCPUs (Intel Xeon).", "r²SCAN+rVV10 single point on a slab in our DFT code, with a search for lower electronic states, 2 runs (70 to 85 atoms): 139 to 232 s each on 16 vCPUs (AMD EPYC).", "optB88-vdW single point on a slab in our DFT code, with a search for lower electronic states, 2 runs (70 to 85 atoms): 65 to 70 s each on 16 vCPUs (AMD EPYC, Intel Xeon).", "RPBE single point on a slab in our DFT code, with a search for lower electronic states, 2 runs (70 to 85 atoms): 48 s each on 16 vCPUs (AMD EPYC, Intel Xeon).", "rev-vdW-DF2 force constants of an adsorbate by finite differences in our DFT code, 3 runs (85 atoms): 755 to 1,358 s each on 16 vCPUs (Intel Xeon)."]}